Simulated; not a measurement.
{"formula": "Hf2Ru5B2As", "space_group": "P4/mbm", "property": "Bader charges", "method": {"name": "r²SCAN, with Bader's analysis of the density", "program": "our DFT code", "known_error": "In our tests on over 100 crystals, our DFT code's and VASP's mean charges of an element differed by 0.01 e in the median, and by about 0.3 e at most, in perchlorates, where our DFT code's match a calculation with all the electrons."}, "notes": ["Sites are numbered by element in the order of the structure's list, and are given only where an element's atoms differ by 0.05 e or more.", "A Bader charge is not an oxidation state: in a salt it's usually smaller, and in an alloy it also counts how the atoms share the space.", "Our own script averages the atoms' charges, and gives any maximum of the density on a bond between two like atoms of a non-metal or metalloid to those atoms.", "Electrons between the atoms, as in an electride, count as an atom's unless the density has a maximum there.", "The values leave out spin–orbit coupling."], "structure": {"cell": {"a": 9.296, "c": 3.046}, "sites": [["Hf", "4g", 0.1751, 0.6751, 0], ["Ru", "2c", 0, 0.5, 0.5], ["Ru", "8j", 0.0695, 0.2132, 0.5], ["B", "4g", 0.3769, 0.8769, 0], ["As", "2a", 0, 0, 0]], "relaxed_in": "r²SCAN", "starting_structure": "a calculated one from the Alexandria database"}, "values": {"mean_charges_e": {"Hf": 1.74, "Ru": -0.51, "B": -0.36, "As": -0.21}, "charges_of_unlike_sites_e": {"Ru1": -0.55, "Ru2": -0.5}, "mean_basin_volumes_Å3": {"Hf": 12.1, "Ru": 15.5, "B": 7.7, "As": 14.4}}, "ground_state": {"method": "r²SCAN", "program": "our DFT code", "energy_above_hull_meV_per_atom": 0, "magnetic_order": "none"}, "run_times": {"this_property": ["Our DFT code, r²SCAN single point with Bader charges (20 atoms, 324 k-points): 23 s on 16 vCPUs (AMD EPYC)."]}}